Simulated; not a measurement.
{"formula": "HfO2", "space_group": "Pnma", "property": "point defect", "of": {"defect": "interstitial H"}, "method": {"name": "r²SCAN supercell at one k-point, searched from several starting structures in PBEsol, corrected for its size, and set against HSE06's band edges", "program": "VASP 6.6.1, with our DFT code for the band edges and the permittivity, and pydefect 0.10.1 for the correction", "known_error": "Hydrogen's levels were 0.07 eV from measured ones on average in eight semiconductors, though in wide gaps it came out deep where a shallow state is also seen; formation energies were 0.5 eV off for Schottky and Frenkel pairs, nearly all in halides, and a like calculation of neutral oxygen vacancies was 0.8 eV off."}, "notes": ["Charges from +1 to −1 were calculated, in a supercell of 96 atoms whose images lie 10.8 Å apart. There, at one mean-value k-point, away from Γ, VASP relaxed 13 defect structures with PBEsol, and then, with r²SCAN, the best at each charge that the defect held. A relaxation stops, often at its first step in the second functional, once it is predicted to gain under 4 meV more in the first or 8 meV in the second, and that gain is counted. One that runs out of steps may have up to 50 meV left. The size correction (after Kumagai and Oba) uses a static permittivity of 25 to 27 by axis.", "Only its likeliest places were calculated, so a lower one may have been missed. Only the nearest neighbours are listed, so longer bonds may be left out. HSE06 often makes so wide a gap too narrow, by a few tenths of an eV or, in the widest, by over 2 eV, so levels may lie further from one edge or both than is given, and one just inside the true gap may be missed. The edges' error also passes into the formation energies of charged states, and of those with a shallow or localised carrier.", "The remaining notes are on the crystal's structure and ground state.", "The gap in r²SCAN is typically 20 to 30% too narrow, by our tests."], "values": {"host_band_gap_eV": 4.98, "stable_charges": [1, -1], "transition_levels": [{"charges": "+1/-1", "above_valence_band_eV": 3.85, "below_conduction_band_eV": 1.13}], "formation_energy_with_fermi_level_at_valence_band_top_eV": {"+1": -1.04, "0": 3.5, "-1": 6.67}, "formation_energy_with_fermi_level_in_mid_gap_eV": 1.45, "growth_for_these_energies": {"favours_the_defect": "most", "chemical_potentials_from_elements_at_0_K_eV": {"H": -0.71}, "in_equilibrium_with": ["H₂ gas at 1000 K and 1 bar"]}}, "structure": {"cell": {"a": 5.541, "b": 3.317, "c": 6.468}, "sites": [["Hf", "4c", 0.2479, 0.25, 0.109], ["O", "4c", 0.3602, 0.25, 0.4244], ["O", "4c", 0.4775, 0.25, 0.8404]], "relaxed_in": "r²SCAN", "starting_structure": "a calculated one from the Materials Project"}, "ground_state": {"method": "r²SCAN", "program": "our DFT code", "energy_above_hull_meV_per_atom": 116, "magnetic_order": "none"}, "notes_on_the_results": {"notes": ["Aligned by the mean electrostatic potential, HSE06's valence-band top lies 0.70 eV below r²SCAN's, and its conduction-band bottom 0.35 eV above r²SCAN's, whose gap is 3.93 eV with the supercell's settings. These values leave out spin–orbit coupling, which narrows the ground state's gap by 0.05 eV. Unless it is said below, a deep level stays put while those edges move, so its depth changes by that edge's shift.", "The level (+1/−1) takes more than one electron at once (negative U), and there the charge 0 lies 0.69 eV higher.", "At a charge of +1, it has 1 O at 1.00 Å. At a charge of −1, it has 2 Hf at 1.81 Å and 3 O at 1.82 to 2.14 Å.", "H₂ is taken as no richer than at 1000 K and 1 bar, and all else is at 0 K. Steam and hydrogen's other gaseous compounds are counted only as solids at 0 K, so in a crystal that hydrogen reduces easily the true formation energy is higher. With the Fermi level less than 1.04 eV above the valence-band top its energy is below zero, so it would form until it had pushed the Fermi level back.", "The remaining notes are on the crystal's structure and ground state.", "The crystal lies 116 meV per atom above another structure of this formula, a measured one (COD 1528988) in space group P2_1/c."]}, "run_times": {"this_property": ["Our DFT code, r²SCAN single point (12 atoms, 72 k-points): 4 s on 4 vCPUs (Intel Xeon 6975P-C).", "Our DFT code, HSE06 single point (12 atoms, 54 k-points): 21 s on 16 vCPUs (AMD EPYC).", "Our DFT code, r²SCAN single point with band energies (12 atoms, 250 k-points, bands at 4 k-points): 8 s on 4 vCPUs (AMD EPYC 9R45).", "Our DFT code, r²SCAN DFPT Γ-point phonons, permittivity and Born charges with their ground state (12 atoms, 72 k-points, further k-points of its own for the field's response): 21 s on 16 vCPUs (AMD EPYC).", "pydefect, finite-size charge corrections, 15 runs: 2 to 3 s each on 4 vCPUs, summing to 33 s.", "Its runs, timed or not, include those on the perfect crystal, and any on an element, but not those behind its hull of competing phases."]}}